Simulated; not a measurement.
{"formula": "Ti4AlSi7", "space_group": "I-4m2", "property": "Bader charges", "method": {"name": "r²SCAN, with Bader's analysis of the density", "program": "our DFT code", "known_error": "In our tests on over 100 crystals, our DFT code's and VASP's mean charges of an element differed by 0.01 e in the median, and by about 0.3 e at most, in perchlorates, where our DFT code's match a calculation with all the electrons."}, "notes": ["Sites are numbered by element in the order of the structure's list, and are given only where an element's atoms differ by 0.05 e or more.", "A Bader charge is not an oxidation state: in a salt it's usually smaller, and in an alloy it also counts how the atoms share the space.", "Our own script averages the atoms' charges, and gives any maximum of the density on a bond between two like atoms of a non-metal or metalloid to those atoms.", "Electrons between the atoms, as in an electride, count as an atom's unless the density has a maximum there."], "values": {"mean_charges_e": {"Ti": 1.23, "Al": 1.28, "Si": -0.88}, "charges_of_unlike_sites_e": {"Ti1": 1.27, "Ti2": 1.18, "Si1": -1.85, "Si2": -0.47, "Si3": -0.52, "Si4": -0.83, "Si5": -0.84}, "mean_basin_volumes_Å3": {"Ti": 10.0, "Al": 8.8, "Si": 17.6}}, "structure": {"cell": {"a": 3.569, "c": 27.042}, "sites": [["Ti", "4e", 0, 0, 0.1768], ["Ti", "4f", 0, 0.5, 0.0762], ["Al", "2a", 0, 0, 0], ["Si", "2b", 0, 0, 0.5], ["Si", "2c", 0, 0.5, 0.25], ["Si", "2d", 0, 0.5, 0.75], ["Si", "4e", 0, 0, 0.3471], ["Si", "4f", 0, 0.5, 0.5933]], "relaxed_in": "r²SCAN", "starting_structure": "a calculated one, made by putting other elements into a structure from the Materials Project or the Crystallography Open Database and relaxing it with the learned potential PET-OMat"}, "ground_state": {"method": "r²SCAN", "program": "our DFT code", "energy_above_hull_meV_per_atom": 0, "magnetic_order": "none"}, "run_times": {"this_property": ["Our DFT code, r²SCAN single point with Bader charges (12 atoms, 512 k-points): 41 s on 4 vCPUs (AMD EPYC)."]}}